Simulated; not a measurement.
{"formula": "BaCoN3", "space_group": "C2/m", "property": "band gap and magnetic moments under pressure", "method": {"name": "r²SCAN, from cells of slightly less and more volume with the shape and atoms relaxed, at 0 K", "program": "dft", "known_error": "In our tests of r²SCAN on nine mostly stiff crystals without moments, the gap's dE/d ln V was on average 1.0 eV from the measured one and its dE/dP 7 meV per GPa, though a soft crystal's error per GPa can be many times that, and those tests say nothing of a magnet's slopes."}, "notes": ["The remaining notes are on the crystal's structure and ground state.", "r²SCAN can choose the wrong magnetic order, or give one to a crystal that really has none."], "caution": "The crystal's structure or ground state is in some doubt; see the notes after the results.", "values": {"gap_slope_with_pressure_meV_per_GPa": -35.0, "gap_slope_with_log_volume_eV": 1.43, "least_direct_gap_slope_with_log_volume_eV": 1.4, "log_moment_slope_with_log_volume": 1.17, "hydrostatic_bulk_modulus_GPa": 40.9}, "structure": {"cell": {"a": 11.486, "b": 4.349, "c": 7.682, "beta": 100.87}, "sites": [["Ba", "4i", 0.1762, 0, 0.2788], ["Co", "4i", 0.4651, 0, 0.3585], ["N", "4i", 0.3541, 0, 0.993], ["N", "4i", 0.3803, 0, 0.533], ["N", "4i", 0.4032, 0, 0.1402]], "relaxed_in": "r²SCAN", "starting_structure": "a calculated one from the Open Quantum Materials Database"}, "ground_state": {"method": "r²SCAN", "program": "dft", "energy_above_hull_meV_per_atom": 0, "band_gap_eV": 0.53, "magnetic_order": "antiferromagnetic"}, "notes_on_the_results": {"notes": ["With 2% less and more volume (steps of 0.02 in ln V), and the shape and atoms relaxed, in the same magnetic order, the pressure changes by +0.86 and −0.78 GPa, which is a bulk modulus of 40.9 GPa. Each 1% of volume changes a by 0.27%, b by 0.61% and c by 0.10%, and the angles too.", "The r²SCAN gap changes by −29 meV when squeezed and by +28 meV when stretched, so dE/d ln V is 1.43 eV and dE/dP is −35.0 meV per GPa.", "The least direct gap changes by −28 meV when squeezed and by +28 meV when stretched, so its dE/d ln V is 1.40 eV and its dE/dP is −34.2 meV per GPa.", "The integral of the spin density's size, which is 0.32 μB per atom, changes by −2.44% when squeezed and by +2.23% when stretched, so d ln m/d ln V is 1.17.", "The remaining notes are on the crystal's structure and ground state.", "Without a U, the gap in r²SCAN of a compound with moments on an open d shell can be several times too narrow."]}, "run_times": {"this_property": ["r²SCAN relaxation in a fixed cell, 11 runs (20 atoms, 120 k-points, spin-polarised): from 33 s (2 steps) to 71 s (6 steps) on 16 vCPUs (AMD EPYC), summing to 9.4 min.", "r²SCAN single point with band energies, 3 runs (20 atoms, 120 k-points, spin-polarised): from 40 s (bands at 70 k-points) to 55 s (bands at 79 k-points) on 16 vCPUs (AMD EPYC), summing to 2.4 min.", "Together these used 3.2 vCPU-hours."]}}